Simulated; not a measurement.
{"formula": "C20H16CoN6O10", "space_group": "P-1", "property": "Bader charges", "method": {"name": "r²SCAN+rVV10, with Bader's analysis of the density", "program": "our DFT code", "known_error": "In our tests on over 100 crystals, our DFT code's and VASP's mean charges of an element differed by 0.01 e in the median, and by about 0.3 e at most, in perchlorates, where our DFT code's match a calculation with all the electrons."}, "notes": ["Sites are numbered by element in the order of the structure's list, and are given only where an element's atoms differ by 0.05 e or more.", "A Bader charge is not an oxidation state: in a salt it's usually smaller, and in an alloy it also counts how the atoms share the space.", "Our own script averages the atoms' charges, and gives any maximum of the density on a bond between two like atoms of a non-metal or metalloid to those atoms.", "The remaining notes are on the crystal's structure and ground state.", "Without a U, the gap in r²SCAN+rVV10 of a compound with moments on an open d shell can be several times too narrow.", "r²SCAN+rVV10 can choose the wrong magnetic order, or give one to a crystal that really has none."], "caution": "The crystal's structure or ground state is in some doubt; see the notes after the results.", "structure": {"cell": {"a": 6.735, "b": 8.349, "c": 9.227, "alpha": 83.38, "beta": 85.76, "gamma": 71.95}, "sites": [["Co", "1a", 0, 0, 0], ["C", "2i", 0.1707, 0.6353, 0.0169], ["C", "2i", 0.1802, 0.3123, 0.537], ["C", "2i", 0.191, 0.2945, 0.3887], ["C", "2i", 0.2032, 0.1713, 0.6369], ["C", "2i", 0.2303, 0.0157, 0.5844], ["C", "2i", 0.237, 0.6864, 0.8698], ["C", "2i", 0.2401, 0.0088, 0.4332], ["C", "2i", 0.2501, 0.8639, 0.6833], ["C", "2i", 0.3443, 0.5914, 0.7594], ["C", "2i", 0.4653, 0.4101, 0.7574], ["O", "2i", 0.0637, 0.7459, 0.0933], ["O", "2i", 0.2227, 0.4753, 0.0634], ["O", "2i", 0.2687, 0.0107, 0.0782], ["O", "2i", 0.4474, 0.3131, 0.8721], ["O", "2i", 0.4221, 0.6332, 0.3526], ["N", "2i", 0.1813, 0.8552, 0.8226], ["N", "2i", 0.2234, 0.1443, 0.3377], ["N", "2i", 0.3469, 0.7062, 0.6428], ["H", "2i", 0.158, 0.4357, 0.5728], ["H", "2i", 0.1778, 0.4016, 0.3075], ["H", "2i", 0.2014, 0.1812, 0.7527], ["H", "2i", 0.2624, 0.8903, 0.3867], ["H", "2i", 0.254, 0.0744, 0.1657], ["H", "2i", 0.3163, 0.4005, 0.983], ["H", "2i", 0.378, 0.9021, 0.0971], ["H", "2i", 0.4082, 0.6741, 0.5409]], "relaxed_in": "r²SCAN+rVV10", "starting_structure": "a measured one from the Crystallography Open Database"}, "values": {"mean_charges_e": {"Co": 1.43, "C": 0.65, "O": -1.25, "N": -1.31, "H": 0.37}, "charges_of_unlike_sites_e": {"C1": 1.7, "C2": -0.02, "C3": 0.52, "C4": -0.01, "C5": 0.0, "C6": 0.47, "C7": 0.54, "C8": 1.07, "C9": 0.44, "C10": 1.8, "N1": -1.26, "N2": -1.32, "N3": -1.34, "H1": 0.07, "H2": 0.12, "H3": 0.14, "H4": 0.13, "H5": 0.63, "H6": 0.66, "H7": 0.64, "H8": 0.55}, "mean_basin_volumes_Å3": {"Co": 9.7, "C": 8.4, "O": 16.7, "N": 13.8, "H": 3.6}}, "ground_state": {"method": "r²SCAN+rVV10", "program": "our DFT code", "energy_above_hull_meV_per_atom": 165, "magnetic_order": "ferromagnetic", "kind_of_order_is_decided_in_this_method": false}, "notes_on_the_results": {"notes": ["The remaining notes are on the crystal's structure and ground state.", "Its volume ends 8% smaller than in the measured structure from which it began. The calculation leaves out thermal and zero-point expansion.", "The magnetic order is undecided, since the lowest states are too close to rank with confidence."]}, "run_times": {"this_property": ["Our DFT code, r²SCAN+rVV10 single point with Bader charges (53 atoms, 80 k-points, spin-polarised): 2.0 min on 16 vCPUs (AMD EPYC)."]}}